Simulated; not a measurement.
{"formula": "YMg2Co", "space_group": "Cmcm", "property": "magnetic ground state among collinear orders", "method": {"name": "r²SCAN", "program": "dft", "known_error": "On metals of V to Ni other than oxides and halides in our tests, it told rightly whether a magnet has a net moment or is an antiferromagnet in 82 of 96, made strong magnets' net moments 14% too large on average, and gave moments to 13 of 22 that have no magnetic order. Its competing phases and elements may have used any of our builds. Put on one zero, their energies agreed within 0.13 meV per atom in nine of ten, but about one magnetic run in fifty ended in another state."}, "notes": ["The moments are spins alone, and a site's is that within a sphere whose radius is about 0.4 of its atom's shortest bond.", "r²SCAN puts the magnetic metals Cr, Fe and Co too low in energy beside many of their compounds, so one that has been made can seem unstable, most of all where that element is among its competing phases.", "Plain r²SCAN's moments in the antiferromagnetic metals that we tested were about right where the measured ones are large, but 1 to 2 μB too high where those are about 2 μB or less. Plain r²SCAN also gives moments, small or large, to many metals that have no magnetic order."], "caution": "Some of these results are doubtful; see the notes after them.", "values": {"magnetic_order": "antiferromagnetic", "kind_of_order_is_decided_in_this_method": true, "net_moment_μB_per_formula_unit": 0.0, "site_moments_μB": {"Y": [0.07, -0.07], "Co": [1.5, -1.5]}, "list_of_orders": [{"order": "spins opposed in none of the Co–Co pairs at 3.87 Å, half at 4.73 Å and none at 5.42 Å", "energy_meV_per_magnetic_atom": -18.4}, {"order": "the ground state's order (spins opposed in none of the Co–Co pairs at 3.87 Å, all at 4.73 Å and all at 5.42 Å)", "energy_meV_per_magnetic_atom": -18.0}, {"order": "spins opposed in none of the Co–Co pairs at 3.87 Å, all at 4.73 Å and none at 5.42 Å", "energy_meV_per_magnetic_atom": -11.3}, {"order": "parallel spins", "energy_meV_per_magnetic_atom": 0}, {"order": "spins opposed in all of the Co–Co pairs at 3.87 Å, half at 4.73 Å and half at 5.42 Å", "energy_meV_per_magnetic_atom": 74}]}, "structure": {"cell": {"a": 3.886, "b": 10.156, "c": 8.554}, "sites": [["Y", "4c", 0, 0.0612, 0.25], ["Mg", "8f", 0, 0.3484, 0.0539], ["Co", "4c", 0, 0.7661, 0.25]], "relaxed_in": "r²SCAN", "starting_structure": "a calculated one from the Alexandria database"}, "ground_state": {"method": "r²SCAN", "program": "dft", "energy_above_hull_meV_per_atom": 96}, "notes_on_the_results": {"notes": ["By their coarse meshes of k-points, the list's energies can be several meV off.", "Spins are parallel out to 3.89 Å, and opposed in all of the Co–Co pairs at 4.71 Å and in all at 5.44 Å. The spins form alternating (011) layers, 3.3 Å apart.", "This is the lowest state found from 12 collinear starts. The list's distances and energies, per Co, are from rougher runs with fewer k-points, on the structure relaxed from parallel spins. With the two compared states relaxed and with the full k-points, this state lies 22 meV per Co below parallel spins. The order that is lowest in the list ends 0.9 meV per Co above this one. The list leaves out further states, from +2.4 up."]}}